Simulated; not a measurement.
{"material": "amorphous Ge₂₇In₁₅Te₅₈", "nominal_atomic_percent": {"Ge": 27.0, "In": 15.0, "Te": 58.0}, "how_its_cells_were_made": "A learned potential (a NEP) cooled 6 melts of about 100 atoms (starting temperature 1200 K) at 0.7 to 2.1 K/ps, under 0.3 GPa, and another, PET-MAD, annealed them. VASP, in r²SCAN+rVV10 without spin, then relaxed each glass's atoms and volume at 0 K. The melts were cooled under a load, which was chosen to bring six trial glasses near their measured densities. So fast a quench leaves more disorder than a real glass has, and the composition may really crystallise or unmix.", "cell": "Number 1 of 6. One cell's values scatter about the glass's.", "atoms_in_the_cell": {"Ge": 26, "In": 14, "Te": 56}, "structure": {"method": "A learned potential's quench, last relaxed in r²SCAN+rVV10 by our DFT code.", "cubic_cell_side_angstrom": 14.688, "positions_angstrom": {"Ge": [[2.32, 6.02, 0.03], [8.56, 0.42, 14.02], [5.67, 5.21, 6.63], [11.22, 9.53, 8.28], [5.82, 4.01, 13.33], [13.14, 9.24, 4.68], [6.67, 14.01, 7.65], [7.67, 11.49, 8.55], [13.98, 6.38, 6.83], [10.04, 0.39, 6.96], [11.45, 12.77, 1.73], [12.4, 1.13, 10.09], [2.46, 12.72, 10.92], [3.22, 9.7, 1.56], [7.21, 7.65, 9.02], [10.95, 8.78, 0.99], [9.2, 10.08, 11.3], [13.84, 0.59, 2.45], [0.75, 9.36, 1.42], [6.03, 13.15, 4.38], [7.86, 2.84, 14.23], [8.76, 6.0, 2.18], [1.84, 6.61, 4.26], [10.58, 7.92, 4.69], [7.04, 3.53, 9.86], [2.73, 10.82, 4.8]], "In": [[10.35, 1.75, 2.96], [12.79, 1.3, 13.76], [14.39, 11.61, 8.28], [11.91, 3.53, 6.86], [2.52, 9.02, 12.35], [3.01, 14.54, 7.31], [12.77, 9.16, 12.19], [3.63, 3.02, 1.76], [1.42, 2.83, 5.16], [13.22, 4.84, 10.82], [6.48, 9.36, 4.75], [9.92, 6.47, 12.98], [4.86, 0.09, 13.63], [4.17, 5.81, 10.07]], "Te": [[0.09, 6.99, 2.14], [11.0, 3.52, 9.64], [2.1, 6.24, 11.96], [11.39, 6.54, 7.04], [14.39, 2.34, 11.62], [6.65, 10.25, 10.92], [8.47, 7.91, 0.27], [1.53, 0.69, 3.4], [7.21, 10.85, 2.43], [14.19, 11.06, 2.98], [9.95, 10.52, 2.94], [4.37, 2.36, 12.03], [0.64, 8.53, 6.14], [4.58, 3.45, 8.53], [3.66, 4.23, 4.35], [12.2, 11.23, 6.36], [2.62, 13.15, 13.45], [12.87, 6.49, 13.17], [8.12, 5.22, 7.97], [3.04, 10.35, 9.96], [7.12, 13.34, 12.84], [10.65, 10.66, 13.43], [7.82, 3.52, 2.08], [6.57, 5.92, 11.69], [8.38, 0.96, 9.0], [4.96, 5.41, 0.65], [7.85, 6.76, 4.52], [1.37, 3.52, 0.27], [10.24, 11.8, 9.61], [12.61, 2.83, 1.54], [9.52, 2.68, 5.51], [10.08, 3.75, 13.25], [0.5, 5.6, 8.95], [13.73, 9.13, 9.56], [13.38, 0.99, 7.39], [12.11, 14.14, 4.05], [5.0, 11.31, 6.24], [4.64, 9.33, 14.14], [5.1, 0.8, 5.69], [4.56, 7.48, 7.81], [8.57, 13.1, 5.75], [11.3, 6.23, 2.65], [4.25, 14.21, 9.78], [9.97, 7.7, 10.43], [4.07, 7.97, 3.34], [1.29, 2.09, 7.88], [5.38, 0.86, 1.6], [13.89, 4.56, 4.86], [0.29, 10.27, 13.65], [9.0, 14.24, 1.78], [8.37, 9.25, 7.07], [14.09, 13.82, 0.34], [14.61, 13.3, 10.51], [1.22, 12.74, 6.13], [10.62, 0.12, 12.47], [3.54, 12.11, 2.5]]}}, "density": {"method": "The volume that VASP's r²SCAN+rVV10 gave after the learned potential's quench.", "known_error": "It was about 4% under the measured density in 32 chalcogenide glasses and films.", "g_per_cm3": 5.58}, "thermal_conductivity": {"method": "Calculated by the harmonic theory of Allen and Feldman, in r²SCAN+rVV10 without spin, by our plane-wave PAW DFT code. That relaxed the cell's atoms again at its volume, to 0.003 eV/Å, and found its force constants by perturbation theory, at 300 eV and Γ. They were interpolated to 4×4×4 wavevectors. The long-ranged forces of the Born charges are left out in this cell, where the filled and empty levels at that k-point, which may be a defect's, lie within 0.5 eV, and the levels there are smeared by 0.05 eV. A mode's diffusivity sums its couplings to the others by the heat flux, and we gave that sum's delta function a Gaussian's standard deviation of 0.32 meV, which is four spacings of the lower half of the modes. The modes have Bose–Einstein statistics, and the structure is frozen at every temperature. Anharmonicity, the long free paths of sound waves, any electrons' heat and a film's interfaces are left out.", "known_error": "It usually reads low, and it failed its check on changes. For about 35 chalcogenide glasses and films at room temperature, it gave a median of about 0.75 of the measured value, and 0.6 to 1.15 for eight in ten. Most bulk selenides read about 0.7, as did Ge₂Sb₂Te₅, the best-measured film, while one laboratory's films and two Te-rich glasses mostly read high. It followed the changes among bulk Ge–Ga–Se glasses, but among like tellurides it did worse than assuming none. Other temperatures are unchecked, and many such glasses soften or crystallise below 600 K.", "at_300_k_w_per_m_k": 0.136, "along_x_y_and_z_at_300_k_w_per_m_k": [0.129, 0.132, 0.147], "by_temperature_w_per_m_k": {"100 K": 0.128, "150 K": 0.133, "200 K": 0.135, "250 K": 0.135, "300 K": 0.136, "400 K": 0.136, "500 K": 0.137, "600 K": 0.137}}, "notes_on_the_results": {"remarks": ["3 of the 6 melts showed Bragg peaks at first, and ended amorphous only when cooled again, faster."]}, "run_times": ["r²SCAN+rVV10 relaxation, perturbation theory and Allen–Feldman sums in our DFT code (96 atoms): 910 s on 16 vCPUs (AMD EPYC)."]}